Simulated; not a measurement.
{"formula": "BaS", "space_group": "Fm-3m", "property": "the elastic constants, and the bulk, shear and Young's moduli", "method": {"name": "small strains, starting from the crystal as relaxed in SCAN", "program": "VASP 6.6.1", "run_in": "SCAN", "as_run": ["VASP strained the relaxed crystal, in SCAN."], "in_general": "The cell is strained slightly along each independent direction, its atoms are relaxed, and the elastic constants are read from the stresses, in the ground state's own method and magnetic order. The moduli are Hill's means for a dense polycrystal at 0 K. They say how a perfect crystal gives at first, and nothing of when it yields or breaks. Our DFT code, VASP or ABINIT gives the forces and stresses, and our own scripts fit the constants to them. Outside our DFT code they also relax the atoms, and they correct VASP's stress for its cutoff."}, "notes": ["VASP strained the relaxed crystal, in SCAN."], "structure": {"cell": {"a": 6.416}, "sites": [["Ba", "4a", 0, 0, 0], ["S", "4b", 0.5, 0.5, 0.5]], "relaxed_in": "SCAN", "starting_structure": "a measured one from the Crystallography Open Database"}, "values": {"bulk_modulus_in_GPa": 45, "shear_modulus_in_GPa": 26, "Young's_modulus_in_GPa": 65}, "notes_on_the_results": {"notes": ["Elastic constants in GPa (atoms relaxed under strains of about 1%): C₁₁ = 101, C₁₂ = 17.3, C₄₄ = 18.8.", "A polycrystal, by Hill's mean: bulk modulus 45.2 GPa, shear modulus 26.0 GPa, Young's modulus 65.5 GPa, Poisson's ratio 0.26."]}, "run_times": {"this_calculation": ["The learned potential PET-OMat, finite-difference Hessian to precondition DFT's relaxation, 2 runs (2 atoms): 1 s each on 4 vCPUs (AMD EPYC).", "VASP, SCAN relaxation in a fixed cell for the elastic constants, 2 runs (2 atoms, 7×7×7 k-mesh, 1 step): 44 to 45 s each on 4 vCPUs (AMD EPYC).", "Together these used 6.1 vCPU-minutes."]}}